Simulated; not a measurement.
{"formula": "CdIn4Sb4S", "space_group": "R3m", "property": "surface energy and work function", "of": {"face": "(1 0 -1 1)", "terminations": ["In, with S at 0.18 Å beneath it as cut", "Sb, with In at 0.20 Å and Sb at 0.77 Å beneath it as cut"]}, "method": {"name": "r²SCAN+rVV10 on a slab", "program": "dft", "known_error": "In our r²SCAN tests, work functions were 0.2 eV too low on average and up to 0.7 (37 faces of 16 crystals), and five elements' mean surface energies within 21% of measurement; compounds' are untested."}, "notes": ["The surface stress is rough: in our test on one face of a metal, it went from 0.8 to 1.9 N/m with the mesh and the thickness.", "The cut breaks 7.2 In–Sb (2.79 to 2.80 Å) and 1.2 Cd–S (2.73 Å) bonds per nm², for the two new faces together.", "The slab's two sides differ, so its energy and stress are their means, and any pair of numbers is in the order of the terminations.", "The slab is bare and stoichiometric. A learned potential (PET-OMat) chose its cut and starting positions, from which r²SCAN+rVV10 relaxed it, with its middle held. A reconstruction may have been missed, and no other thickness was tried.", "The values leave out spin–orbit coupling."], "caution": "Some of these results are doubtful; see the notes after them.", "values": {"mean_surface_energy_J_per_m2": 0.63, "work_function_eV": [4.95, 4.05], "mean_tensile_surface_stress_averaged_over_directions_N_per_m": 0.4, "outer_atoms_move_out_from_slab_middle_A": [{"In": -0.64}, {"Sb": 0.26}]}, "structure": {"cell": {"a": 4.547, "c": 55.059}, "sites": [["Cd", "3a", 0, 0, 0], ["In", "3a", 0, 0, 0.1965], ["In", "3a", 0, 0, 0.3922], ["In", "3a", 0, 0, 0.5988], ["In", "3a", 0, 0, 0.7942], ["Sb", "3a", 0, 0, 0.1451], ["Sb", "3a", 0, 0, 0.5474], ["Sb", "3a", 0, 0, 0.7428], ["Sb", "3a", 0, 0, 0.9496], ["S", "3a", 0, 0, 0.3467]], "relaxed_in": "r²SCAN+rVV10", "starting_structure": "a calculated one, made by putting other elements into a structure from the Materials Project or the Crystallography Open Database and relaxing it with the learned potential PET-OMat", "slab": {"atoms": 60, "thickness_A": 11.8, "surface_cell": {"a": 9.09, "b": 18.54, "gamma": 97.0}}}, "ground_state": {"method": "r²SCAN+rVV10", "program": "dft", "energy_above_hull_meV_per_atom": 36, "magnetic_order": "none"}, "notes_on_the_results": {"notes": ["Relaxing forms new In–In bonds of 2.85 Å, and doubles the face's cell.", "It moves In atoms by up to 1.2 Å, so the values are of a face that has rearranged, and may no longer end as it was cut.", "Another cut of this face gives 0.66 J/m², as the mean of its two sides.", "The remaining notes are on the crystal's structure and ground state.", "The ground state's bands, in r²SCAN+rVV10, touch or overlap only slightly, and that functional can close a real gap."]}, "run_times": {"this_property": ["The learned potential PET-OMat, first guess at the structure, which DFT may not use (10 atoms): 11 s on 4 vCPUs (AMD EPYC).", "The learned potential PET-OMat, screening and relaxations of candidate slabs, 3 runs (at most 112 atoms): from 31 s (1 face) to 5.7 min (14 faces) on 16 vCPUs (AMD EPYC), summing to 8.2 min.", "r²SCAN+rVV10 relaxation in a fixed cell (50 atoms, 10 k-points, cell with vacuum, 4 steps): 2.1 min on 16 vCPUs (AMD EPYC).", "r²SCAN+rVV10 single point, 2 runs: 38 s (10 atoms, 609 k-points) and 1.7 min (50 atoms, 21 k-points, cell with vacuum) on 16 vCPUs (AMD EPYC).", "r²SCAN+rVV10 single point with band energies (50 atoms, 21 k-points, bands at 11 k-points, cell with vacuum): 3.0 min on 16 vCPUs (AMD EPYC).", "r²SCAN+rVV10 relaxation in a fixed cell, 4 runs (cell with vacuum): from 14 s (10 atoms, 64 k-points, 5 steps) to 8.7 min (60 atoms, 8 k-points, 18 steps) on 16 vCPUs (AMD EPYC), summing to 21 min.", "r²SCAN+rVV10 single point (10 atoms, 144 k-points, cell with vacuum): 20 s on 4 vCPUs (AMD EPYC).", "r²SCAN+rVV10 single point, 5 runs: from 23 s (10 atoms, 576 k-points) to 3.4 min (60 atoms, 18 k-points, cell with vacuum) on 16 vCPUs (AMD EPYC), summing to 12 min.", "r²SCAN+rVV10 single point with band energies, 2 runs (60 atoms, 18 k-points, bands at 10 k-points, cell with vacuum): 4.3 to 4.5 min each on 16 vCPUs (AMD EPYC).", "Together these used 15 vCPU-hours.", "These runs were for 5 cuts of its faces together."]}}